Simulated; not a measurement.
{"formula": "C12H17Cl2N2O3Re", "space_group": "P1", "property": "effective masses", "method": {"name": "r²SCAN+rVV10 without spin–orbit coupling or phonons, as the bare bands' conductivity masses, averaged over each edge's carriers at 300 K", "program": "The DFT code and BoltzTraP2 26.3.1"}, "notes": ["A carrier's mass is the harmonic mean over directions.", "The distance to the next band is the least at one k-point, among the states within 0.1 eV of the edge.", "A density-of-states mass gives the effective density of states at 300 K, and can lie under the conductivity mass where a band isn't parabolic.", "Spin–orbit coupling on its heavy atoms can change the masses markedly.", "Values are capped at 50 mₑ. A heavier mass is only rough, and the interpolation's noise can make it far too light.", "Coordinates of k are in the reciprocal axes of the conventional cell."], "caution": "Some of these results are doubtful; see the notes after them.", "structure": {"cell": {"a": 6.724, "b": 11.093, "c": 11.417, "alpha": 113.72, "beta": 96.63, "gamma": 96.19}, "sites": [["N", "1a", -0.0173, -0.0029, 0.0022], ["N", "1a", 0.0394, 0.3366, 0.6506], ["N", "1a", 0.1209, 0.1945, 0.2467], ["N", "1a", 0.1804, 0.5248, 0.894], ["H", "1a", 0.0767, 0.532, 0.1815], ["H", "1a", 0.0732, 0.6591, 0.1262], ["H", "1a", 0.1233, 0.9299, 0.8431], ["H", "1a", 0.2277, 0.497, 0.496], ["H", "1a", 0.2033, 0.3906, 0.9805], ["H", "1a", 0.3189, 0.7026, 0.3846], ["H", "1a", 0.3067, 0.8207, 0.3168], ["H", "1a", 0.2433, 0.6237, 0.9456], ["H", "1a", 0.2798, 0.0237, 0.4952], ["H", "1a", 0.3704, 0.2884, 0.3924], ["H", "1a", 0.4489, 0.674, 0.1288], ["H", "1a", 0.4434, 0.4292, 0.8791], ["H", "1a", 0.4228, 0.4774, 0.255], ["H", "1a", 0.4157, 0.5255, 0.7888], ["H", "1a", 0.5445, 0.7871, 0.3675], ["H", "1a", 0.4731, 0.2239, 0.6892], ["H", "1a", 0.4924, 0.4413, 0.1011], ["H", "1a", 0.4381, 0.8825, 0.6105], ["H", "1a", 0.5012, 0.0437, 0.7408], ["H", "1a", 0.6482, 0.5653, 0.2413], ["H", "1a", 0.6092, 0.008, 0.5984], ["H", "1a", 0.6989, 0.7247, 0.5671], ["H", "1a", 0.6978, 0.3132, 0.1957], ["H", "1a", 0.6831, 0.8826, 0.7898], ["H", "1a", 0.7325, 0.0177, 0.0964], ["H", "1a", 0.7427, 0.1123, 0.0047], ["H", "1a", 0.7799, 0.2381, 0.5143], ["H", "1a", 0.867, 0.8477, 0.5481], ["H", "1a", 0.8425, 0.1321, 0.8546], ["H", "1a", 0.8788, 0.5072, 0.3992], ["H", "1a", 0.9461, 0.7794, 0.6582], ["H", "1a", 0.9126, 0.8991, 0.9635], ["H", "1a", 0.9214, 0.0291, 0.4095], ["H", "1a", 0.9917, 0.0681, 0.7357], ["Re", "1a", 0.2304, 0.0155, 0.15], ["Re", "1a", 0.9332, 0.516, 0.7489], ["C", "1a", 0.0121, 0.1137, 0.4919], ["C", "1a", 0.0625, 0.0211, 0.8955], ["C", "1a", 0.1159, 0.4695, 0.9854], ["C", "1a", 0.1415, 0.4145, 0.4097], ["C", "1a", 0.151, 0.5766, 0.1245], ["C", "1a", 0.2228, 0.2999, 0.3535], ["C", "1a", 0.2111, 0.1115, 0.5398], ["C", "1a", 0.2294, 0.3335, 0.702], ["C", "1a", 0.2509, 0.1293, 0.9563], ["C", "1a", 0.3871, 0.742, 0.3218], ["C", "1a", 0.3334, 0.4555, 0.8191], ["C", "1a", 0.3202, 0.2222, 0.6462], ["C", "1a", 0.3751, 0.6303, 0.1869], ["C", "1a", 0.49, 0.5219, 0.1955], ["C", "1a", 0.5611, 0.9669, 0.6654], ["C", "1a", 0.7391, 0.923, 0.7241], ["C", "1a", 0.8177, 0.8123, 0.6187], ["C", "1a", 0.8354, 0.0811, 0.0688], ["C", "1a", 0.8458, 0.3121, 0.2434], ["C", "1a", 0.8954, 0.4005, 0.9396], ["C", "1a", 0.9076, 0.0437, 0.8021], ["C", "1a", 0.9375, 0.2007, 0.189], ["C", "1a", 0.9482, 0.4196, 0.3551], ["C", "1a", 0.9313, 0.2284, 0.549], ["O", "1a", 0.0671, 0.9248, 0.1959], ["O", "1a", 0.1043, 0.6076, 0.7086], ["O", "1a", 0.3102, 0.2017, 0.9066], ["O", "1a", 0.3461, 0.1299, 0.0635], ["O", "1a", 0.8071, 0.4048, 0.833], ["O", "1a", 0.8123, 0.3444, 0.9973], ["Cl", "1a", 0.3806, 0.8444, 0.0051], ["Cl", "1a", 0.531, 0.0748, 0.301], ["Cl", "1a", 0.6383, 0.4623, 0.5944], ["Cl", "1a", 0.7838, 0.6886, 0.8932]], "relaxed_in": "r²SCAN+rVV10", "starting_structure": "a measured one from the Crystallography Open Database"}, "values": {"electron_mass_mₑ": 14, "electron_masses_by_direction_mₑ": {"at 4° from [011]": 5.7, "at 4° from the normal to the bc plane": 43, "at 3° from [01−1]": "over 50"}, "electron_density_of_states_mass_mₑ": 8.8, "effective_density_of_conduction_states_at_300_K_per_cm3": 6.5e+20, "conduction_bottom_at": "zone-boundary point k = (0.5, 0.5, −0.5)", "distance_to_the_next_conduction_band_eV": 0.01, "hole_mass_mₑ": 37, "hole_masses_by_direction_mₑ": {"at 10° from [111]": 16, "at 9° from a": "over 50", "at 2° from [01−1]": "over 50"}, "hole_density_of_states_mass_mₑ": 13, "effective_density_of_valence_states_at_300_K_per_cm3": 1.2e+21, "valence_top_at": "zone-boundary point k = (0.5, 0.5, −0.5)", "distance_to_the_next_valence_band_eV": 0.01}, "ground_state": {"method": "r²SCAN+rVV10", "program": "dft", "energy_above_hull_meV_per_atom": 182, "magnetic_order": "none"}, "notes_on_the_results": {"notes": ["Electrons, whose edge lies at the zone-boundary point k = (0.5, 0.5, −0.5): 5.65 mₑ at 4° from [011], 43.2 at 4° from the normal to the bc plane and 57 at 3° from [01−1], with a harmonic mean of 13.8. Their density-of-states mass, with all bands and valleys, is 8.78 mₑ. At the edge's own wavevector, the next band lies 0.15 eV higher. Among the states within 0.1 eV of the edge, that vertical distance falls to about 0.01 eV.", "Holes, whose edge lies at the zone-boundary point k = (0.5, 0.5, −0.5): 16.5 mₑ at 10° from [111], 50.0 at 9° from a and 5700 at 2° from [01−1], with a harmonic mean of 37.2. Their density-of-states mass, with all bands and valleys, is 13.1 mₑ. At the edge's own wavevector, the next band lies 0.08 eV lower. Among the states within 0.1 eV of the edge, that vertical distance falls to about 0.01 eV.", "The gap of these bands, 1.40 eV, is well under HSE06's with spin–orbit coupling, 2.65, so their edges may be other states than the real ones, or have other shapes.", "The remaining notes are on the crystal's structure and ground state.", "The crystal's relaxation moved far from the starting structure.", "Its volume ends 5% smaller than in the measured structure from which it began. The calculation leaves out thermal and zero-point expansion.", "In our tests on crystals of molecules, so narrow a gap in r²SCAN+rVV10 was typically 25 to 40% narrower than HSE06's."], "on_the_method": {"known_error": "We have no test on crystals of molecules or on bands as narrow as its electrons' and holes', whose masses depend strongly on the functional, and whose real carriers often hop as small polarons."}}, "run_times": {"this_property": ["r²SCAN+rVV10 single point with band energies, 4 runs (74 atoms, 12 k-points): from 63 s (bands at 50 k-points) to 2.9 min (bands at 320 k-points) on 16 vCPUs, summing to 9.2 min.", "BoltzTraP2, band interpolation and Boltzmann transport (74 atoms, 6 bands, 228 irreducible k-points): 2 s on 4 vCPUs (AMD EPYC).", "Together these used 2.4 vCPU-hours."]}}